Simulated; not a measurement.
{"material": "amorphous B₀.₈La₀.₂O₁.₅ on 4H-SiC", "family": "amorphous insulators on GaN and silicon carbide", "design": {"channel": "4H-SiC", "host": "B", "guest": "La", "share": 0.2, "nitrogen": 0}, "what": "one periodic stack of amorphous B₀.₈La₀.₂O₁.₅ and 4H-SiC(0001), with two interfaces", "formula": "La9B37C120H24O81Si120", "method": "Quenched from the melt with the learned potential PET-MAD, and partly relaxed in r²SCAN with the channel's inner planes held. The barriers use this stack's line-up, HSE06 edges for the channel, and dielectric-dependent PBE0 edges for the vibrating glass. The channel is two mirrored halves, whose backs are capped with hydrogen and face each other across a gap.", "check_against_measurements": {"summary": "Barriers for holes were compared with 18 photoemission values from three groups, mostly of simple oxides on GaN. A change of insulator within one group's values was 0.63 eV off, against 1.03 eV for predicting no change, but among the metal oxides alone it was hardly better than predicting no change. Barriers for electrons failed the same check (1.6 eV off, no better than no change), and oxynitrides, the interface's own dipole and the other properties are unchecked.", "properties": {"barrier for holes": {"bar": "missed, with an error in a change of 0.63 eV, where 0.5 was allowed and predicting no change gives 1.03", "least_change_taken_as_resolved": "0.65 eV"}}, "failed": {"barrier for electrons": "an error in a change of 1.63 eV, against a bar of 0.50 and 1.60 for predicting no change"}}, "known_limit": "Against 12 measured cases on GaN and SiC, ten of this method's conduction edges were within about 0.8 eV, as often high as low. MgO's was about 3 eV too low, and that of an oxide of Al and Ti 1.5 eV too high. So a change in the barrier for electrons between insulators was no better than predicting none.", "caveats": ["By our own rule, a cell is partly crystallised if its cations' strongest Bragg peak is over half a perfect crystal's. Glassy ones have 0.15 to 0.4 of it, and some lie between.", "The hybrid's gaps of these glasses can miss those of real films by about 2 eV either way. Silica's is 9.9 eV against a measured 8.9 (Afanas'ev and Stesmans, 2000), and MgO's barriers on GaN are 2.3 eV for holes and 0.1 for electrons, against a measured 1.2 and 2.8 (Supardan and colleagues, 2019)."], "quench_ps": 14.1, "partly_crystallised": false, "strongest_bragg_peak_of_the_cations": 0.21, "barriers_ev": {"electrons": 1.861, "holes": 3.085}, "r2scan_gap_at_one_k_point_ev": 2.845, "largest_force_left_ev_angstrom": 0.077, "structure_from_learned_potential": {"lattice_angstrom": [[9.228, 5.328, 0.0], [-9.228, 5.328, 0.0], [0.0, 0.0, 46.116]], "sites_fractional": [["Si", 0.0049, 0.5022, 0.5939], ["Si", 0.1632, 0.8353, 0.594], ["Si", 0.0002, 0.0047, 0.5925], ["Si", 0.1642, 0.3282, 0.5932], ["Si", 0.3284, 0.6631, 0.5919], ["Si", 0.324, 0.1671, 0.5954], ["Si", 0.4975, 0.5019, 0.5951], ["Si", 0.6609, 0.837, 0.5936], ["Si", 0.4959, 0.9963, 0.5941], ["Si", 0.6675, 0.3369, 0.596], ["Si", 0.8319, 0.671, 0.5959], ["Si", 0.8323, 0.166, 0.597], ["C", 0.1653, 0.6698, 0.5795], ["C", 0.3315, 0.0021, 0.5818], ["C", 0.165, 0.1663, 0.578], ["C", 0.3314, 0.498, 0.5802], ["C", 0.4948, 0.8311, 0.5794], ["C", 0.4985, 0.3338, 0.5826], ["C", 0.6646, 0.6691, 0.5817], ["C", 0.83, 0.0004, 0.5806], ["C", 0.665, 0.1675, 0.5825], ["C", 0.8348, 0.5028, 0.5823], ["C", 0.9974, 0.8342, 0.5807], ["C", 0.9976, 0.3325, 0.5812], ["Si", 0.1662, 0.6674, 0.5391], ["Si", 0.3329, 0.0006, 0.5401], ["Si", 0.1666, 0.1666, 0.5386], ["Si", 0.3332, 0.4992, 0.5395], ["Si", 0.4992, 0.833, 0.539], ["Si", 0.4995, 0.3331, 0.5406], ["Si", 0.6665, 0.6672, 0.5402], ["Si", 0.8328, 0.0005, 0.5398], ["Si", 0.6667, 0.1672, 0.5406], ["Si", 0.8335, 0.5005, 0.5404], ["Si", 0.9993, 0.8332, 0.5397], ["Si", 0.999, 0.3325, 0.5401], ["C", 0.1667, 0.5, 0.5261], ["C", 0.3333, 0.8333, 0.5261], ["C", 0.1667, 1.0, 0.5261], ["C", 0.3333, 0.3333, 0.5261], ["C", 0.5, 0.6667, 0.5261], ["C", 0.5, 0.1667, 0.5261], ["C", 0.6667, 0.5, 0.5261], ["C", 0.8333, 0.8333, 0.5261], ["C", 0.6667, 1.0, 0.5261], ["C", 0.8333, 0.3333, 0.5261], ["C", 0.0, 0.6667, 0.5261], ["C", 0.0, 0.1667, 0.5261], ["Si", 0.1667, 0.5, 0.485], ["Si", 0.3333, 0.8333, 0.485], ["Si", 0.1667, 1.0, 0.485], ["Si", 0.3333, 0.3333, 0.485], ["Si", 0.5, 0.6667, 0.485], ["Si", 0.5, 0.1667, 0.485], ["Si", 0.6667, 0.5, 0.485], ["Si", 0.8333, 0.8333, 0.485], ["Si", 0.6667, 1.0, 0.485], ["Si", 0.8333, 0.3333, 0.485], ["Si", 0.0, 0.6667, 0.485], ["Si", 0.0, 0.1667, 0.485], ["C", 0.1667, 0.6667, 0.4714], ["C", 0.3333, 0.0, 0.4714], ["C", 0.1667, 0.1667, 0.4714], ["C", 0.3333, 0.5, 0.4714], ["C", 0.5, 0.8333, 0.4714], ["C", 0.5, 0.3333, 0.4714], ["C", 0.6667, 0.6667, 0.4714], ["C", 0.8333, 0.0, 0.4714], ["C", 0.6667, 0.1667, 0.4714], ["C", 0.8333, 0.5, 0.4714], ["C", 0.0, 0.8333, 0.4714], ["C", 0.0, 0.3333, 0.4714], ["Si", 0.1667, 0.6667, 0.4304], ["Si", 0.3333, 0.0, 0.4304], ["Si", 0.1667, 0.1667, 0.4304], ["Si", 0.3333, 0.5, 0.4304], ["Si", 0.5, 0.8333, 0.4304], ["Si", 0.5, 0.3333, 0.4304], ["Si", 0.6667, 0.6667, 0.4304], ["Si", 0.8333, 0.0, 0.4304], ["Si", 0.6667, 0.1667, 0.4304], ["Si", 0.8333, 0.5, 0.4304], ["Si", 0.0, 0.8333, 0.4304], ["Si", 0.0, 0.3333, 0.4304], ["C", 1.0, 0.5, 0.4169], ["C", 0.1667, 0.8333, 0.4169], ["C", 0.0, 0.0, 0.4169], ["C", 0.1667, 0.3333, 0.4169], ["C", 0.3333, 0.6667, 0.4169], ["C", 0.3333, 0.1667, 0.4169], ["C", 0.5, 0.5, 0.4169], ["C", 0.6667, 0.8333, 0.4169], ["C", 0.5, 1.0, 0.4169], ["C", 0.6667, 0.3333, 0.4169], ["C", 0.8333, 0.6667, 0.4169], ["C", 0.8333, 0.1667, 0.4169], ["Si", 1.0, 0.5, 0.3758], ["Si", 0.1667, 0.8333, 0.3758], ["Si", 0.0, 0.0, 0.3758], ["Si", 0.1667, 0.3333, 0.3758], ["Si", 0.3333, 0.6667, 0.3758], ["Si", 0.3333, 0.1667, 0.3758], ["Si", 0.5, 0.5, 0.3758], ["Si", 0.6667, 0.8333, 0.3758], ["Si", 0.5, 1.0, 0.3758], ["Si", 0.6667, 0.3333, 0.3758], ["Si", 0.8333, 0.6667, 0.3758], ["Si", 0.8333, 0.1667, 0.3758], ["C", 0.1667, 0.6667, 0.3622], ["C", 0.3333, 0.0, 0.3622], ["C", 0.1667, 0.1667, 0.3622], ["C", 0.3333, 0.5, 0.3622], ["C", 0.5, 0.8333, 0.3622], ["C", 0.5, 0.3333, 0.3622], ["C", 0.6667, 0.6667, 0.3622], ["C", 0.8333, 0.0, 0.3622], ["C", 0.6667, 0.1667, 0.3622], ["C", 0.8333, 0.5, 0.3622], ["C", 0.0, 0.8333, 0.3622], ["C", 0.0, 0.3333, 0.3622], ["H", 0.1667, 0.6667, 0.339], ["H", 0.3333, 0.0, 0.339], ["H", 0.1667, 0.1667, 0.339], ["H", 0.3333, 0.5, 0.339], ["H", 0.5, 0.8333, 0.339], ["H", 0.5, 0.3333, 0.339], ["H", 0.6667, 0.6667, 0.339], ["H", 0.8333, 0.0, 0.339], ["H", 0.6667, 0.1667, 0.339], ["H", 0.8333, 0.5, 0.339], ["H", 0.0, 0.8333, 0.339], ["H", 0.0, 0.3333, 0.339], ["Si", 0.998, 0.5038, 0.0028], ["Si", 0.1624, 0.8381, 0.0004], ["Si", 0.002, 0.9963, 0.0], ["Si", 0.1627, 0.3346, 0.0006], ["Si", 0.3332, 0.6717, 0.0002], ["Si", 0.3361, 0.1742, 0.0002], ["Si", 0.4985, 0.4954, 0.9984], ["Si", 0.6676, 0.8458, 0.9966], ["Si", 0.4914, 0.9922, 0.0022], ["Si", 0.6653, 0.3234, 0.9979], ["Si", 0.8337, 0.6586, 0.9984], ["Si", 0.8415, 0.1702, 0.0017], ["C", 0.1671, 0.6719, 0.0138], ["C", 0.3304, 0.0038, 0.0139], ["C", 0.1662, 0.1684, 0.0133], ["C", 0.333, 0.5015, 0.012], ["C", 0.499, 0.8317, 0.0146], ["C", 0.5039, 0.3344, 0.0136], ["C", 0.6669, 0.6694, 0.0091], ["C", 0.838, 0.0017, 0.0131], ["C", 0.6658, 0.159, 0.0131], ["C", 0.8272, 0.494, 0.0144], ["C", 0.9946, 0.8282, 0.0142], ["C", 0.0014, 0.3381, 0.0154], ["Si", 0.1671, 0.6682, 0.0548], ["Si", 0.3326, 0.001, 0.0548], ["Si", 0.1665, 0.167, 0.0545], ["Si", 0.3336, 0.5004, 0.0541], ["Si", 0.5004, 0.8329, 0.0549], ["Si", 0.5013, 0.3338, 0.0543], ["Si", 0.6669, 0.6675, 0.0529], ["Si", 0.8339, 0.9997, 0.0543], ["Si", 0.6665, 0.1654, 0.0545], ["Si", 0.8313, 0.4988, 0.0547], ["Si", 0.9985, 0.8318, 0.0547], ["Si", 0.0002, 0.334, 0.0556], ["C", 0.1667, 0.5, 0.0681], ["C", 0.3333, 0.8333, 0.0681], ["C", 0.1667, 1.0, 0.0681], ["C", 0.3333, 0.3333, 0.0681], ["C", 0.5, 0.6667, 0.0681], ["C", 0.5, 0.1667, 0.0681], ["C", 0.6667, 0.5, 0.0681], ["C", 0.8333, 0.8333, 0.0681], ["C", 0.6667, 1.0, 0.0681], ["C", 0.8333, 0.3333, 0.0681], ["C", 0.0, 0.6667, 0.0681], ["C", 0.0, 0.1667, 0.0681], ["Si", 0.1667, 0.5, 0.1092], ["Si", 0.3333, 0.8333, 0.1092], ["Si", 0.1667, 1.0, 0.1092], ["Si", 0.3333, 0.3333, 0.1092], ["Si", 0.5, 0.6667, 0.1092], ["Si", 0.5, 0.1667, 0.1092], ["Si", 0.6667, 0.5, 0.1092], ["Si", 0.8333, 0.8333, 0.1092], ["Si", 0.6667, 1.0, 0.1092], ["Si", 0.8333, 0.3333, 0.1092], ["Si", 0.0, 0.6667, 0.1092], ["Si", 0.0, 0.1667, 0.1092], ["C", 0.1667, 0.6667, 0.1229], ["C", 0.3333, 0.0, 0.1229], ["C", 0.1667, 0.1667, 0.1229], ["C", 0.3333, 0.5, 0.1229], ["C", 0.5, 0.8333, 0.1229], ["C", 0.5, 0.3333, 0.1229], ["C", 0.6667, 0.6667, 0.1229], ["C", 0.8333, 0.0, 0.1229], ["C", 0.6667, 0.1667, 0.1229], ["C", 0.8333, 0.5, 0.1229], ["C", 0.0, 0.8333, 0.1229], ["C", 0.0, 0.3333, 0.1229], ["Si", 0.1667, 0.6667, 0.1638], ["Si", 0.3333, 0.0, 0.1638], ["Si", 0.1667, 0.1667, 0.1638], ["Si", 0.3333, 0.5, 0.1638], ["Si", 0.5, 0.8333, 0.1638], ["Si", 0.5, 0.3333, 0.1638], ["Si", 0.6667, 0.6667, 0.1638], ["Si", 0.8333, 0.0, 0.1638], ["Si", 0.6667, 0.1667, 0.1638], ["Si", 0.8333, 0.5, 0.1638], ["Si", 0.0, 0.8333, 0.1638], ["Si", 0.0, 0.3333, 0.1638], ["C", 1.0, 0.5, 0.1773], ["C", 0.1667, 0.8333, 0.1773], ["C", 0.0, 0.0, 0.1773], ["C", 0.1667, 0.3333, 0.1773], ["C", 0.3333, 0.6667, 0.1773], ["C", 0.3333, 0.1667, 0.1773], ["C", 0.5, 0.5, 0.1773], ["C", 0.6667, 0.8333, 0.1773], ["C", 0.5, 1.0, 0.1773], ["C", 0.6667, 0.3333, 0.1773], ["C", 0.8333, 0.6667, 0.1773], ["C", 0.8333, 0.1667, 0.1773], ["Si", 1.0, 0.5, 0.2184], ["Si", 0.1667, 0.8333, 0.2184], ["Si", 0.0, 0.0, 0.2184], ["Si", 0.1667, 0.3333, 0.2184], ["Si", 0.3333, 0.6667, 0.2184], ["Si", 0.3333, 0.1667, 0.2184], ["Si", 0.5, 0.5, 0.2184], ["Si", 0.6667, 0.8333, 0.2184], ["Si", 0.5, 1.0, 0.2184], ["Si", 0.6667, 0.3333, 0.2184], ["Si", 0.8333, 0.6667, 0.2184], ["Si", 0.8333, 0.1667, 0.2184], ["C", 0.1667, 0.6667, 0.2321], ["C", 0.3333, 0.0, 0.2321], ["C", 0.1667, 0.1667, 0.2321], ["C", 0.3333, 0.5, 0.2321], ["C", 0.5, 0.8333, 0.2321], ["C", 0.5, 0.3333, 0.2321], ["C", 0.6667, 0.6667, 0.2321], ["C", 0.8333, 0.0, 0.2321], ["C", 0.6667, 0.1667, 0.2321], ["C", 0.8333, 0.5, 0.2321], ["C", 0.0, 0.8333, 0.2321], ["C", 0.0, 0.3333, 0.2321], ["H", 0.1667, 0.6667, 0.2553], ["H", 0.3333, 0.0, 0.2553], ["H", 0.1667, 0.1667, 0.2553], ["H", 0.3333, 0.5, 0.2553], ["H", 0.5, 0.8333, 0.2553], ["H", 0.5, 0.3333, 0.2553], ["H", 0.6667, 0.6667, 0.2553], ["H", 0.8333, 0.0, 0.2553], ["H", 0.6667, 0.1667, 0.2553], ["H", 0.8333, 0.5, 0.2553], ["H", 0.0, 0.8333, 0.2553], ["H", 0.0, 0.3333, 0.2553], ["B", 0.0271, 0.8666, 0.6954], ["O", 0.2551, 0.2612, 0.7106], ["B", 0.9072, 0.5495, 0.9512], ["O", 0.2591, 0.485, 0.7003], ["O", 0.5582, 0.9086, 0.734], ["O", 0.5617, 0.9024, 0.6729], ["B", 0.12, 0.4493, 0.7093], ["B", 0.7801, 0.9239, 0.8198], ["O", 0.1658, 0.4889, 0.8732], ["O", 0.3411, 0.1978, 0.9646], ["O", 0.8788, 0.2002, 0.966], ["O", 0.5778, 0.3415, 0.7248], ["O", 0.3754, 0.1963, 0.7594], ["O", 0.6456, 0.9026, 0.827], ["O", 0.3744, 0.4996, 0.8916], ["B", 0.6078, 0.0127, 0.827], ["O", 0.8993, 0.801, 0.6775], ["O", 0.0024, 0.149, 0.7635], ["B", 0.7127, 0.3891, 0.6597], ["O", 0.7405, 0.0279, 0.7687], ["O", 0.6254, 0.9095, 0.89], ["B", 0.5641, 0.2433, 0.7026], ["O", 0.5234, 0.4774, 0.7957], ["O", 0.3074, 0.6483, 0.6276], ["O", 0.0552, 0.9514, 0.836], ["O", 0.2674, 0.9707, 0.7989], ["O", 0.2547, 0.8397, 0.7547], ["B", 0.7984, 0.6691, 0.6608], ["La", 0.8385, 0.0076, 0.6673], ["B", 0.3783, 0.9403, 0.9008], ["O", 0.3926, 0.1346, 0.8363], ["B", 0.1515, 0.1415, 0.696], ["O", 0.8842, 0.0397, 0.8731], ["O", 0.0191, 0.033, 0.6273], ["La", 0.6577, 0.0893, 0.9345], ["B", 0.6652, 0.5138, 0.7954], ["O", 0.381, 0.8419, 0.9218], ["O", 0.286, 0.1624, 0.6299], ["B", 0.1614, 0.8066, 0.6576], ["O", 0.393, 0.321, 0.92], ["O", 0.8425, 0.3093, 0.7411], ["O", 0.4895, 0.968, 0.6292], ["B", 0.8969, 0.3826, 0.9144], ["B", 0.2331, 0.4134, 0.8808], ["O", 0.0629, 0.0082, 0.7084], ["O", 0.8295, 0.1554, 0.6319], ["O", 0.1758, 0.271, 0.8744], ["O", 0.7199, 0.4776, 0.8181], ["O", 0.6413, 0.8541, 0.6291], ["O", 0.8326, 0.6835, 0.6307], ["O", 0.8522, 0.6318, 0.963], ["O", 0.0726, 0.9028, 0.7691], ["O", 0.4757, 0.4605, 0.9632], ["B", 0.7193, 0.6931, 0.7602], ["O", 0.1639, 0.3023, 0.6277], ["O", 0.7524, 0.5897, 0.7717], ["O", 0.7986, 0.5252, 0.6717], ["O", 0.666, 0.8942, 0.9636], ["B", 0.8795, 0.0832, 0.7781], ["O", 0.2921, 0.8765, 0.8776], ["O", 0.5778, 0.6602, 0.7603], ["B", 0.887, 0.2374, 0.7241], ["O", 0.0436, 0.5223, 0.6293], ["B", 0.9404, 0.8238, 0.8288], ["B", 0.4499, 0.2128, 0.7363], ["La", 0.3738, 0.7159, 0.8618], ["O", 0.9921, 0.5117, 0.9675], ["O", 0.1389, 0.3363, 0.965], ["B", 0.6926, 0.0045, 0.7401], ["O", 0.6555, 0.6407, 0.6687], ["La", 0.3491, 0.8189, 0.7114], ["O", 0.334, 0.7001, 0.9647], ["O", 0.4307, 0.4355, 0.6789], ["O", 0.5646, 0.4501, 0.8828], ["O", 0.1544, 0.8376, 0.6296], ["O", 0.1217, 0.1593, 0.6684], ["O", 0.4526, 0.9622, 0.9665], ["O", 0.7007, 0.1479, 0.8352], ["O", 0.888, 0.0567, 0.8087], ["O", 0.8324, 0.8182, 0.7505], ["O", 0.0995, 0.5575, 0.7181], ["B", 0.4051, 0.3271, 0.9494], ["O", 0.3311, 0.4947, 0.7762], ["B", 0.3136, 0.3935, 0.6958], ["La", 0.6226, 0.2916, 0.8633], ["O", 0.8896, 0.4609, 0.8458], ["B", 0.377, 0.0238, 0.8194], ["B", 0.0094, 0.3016, 0.9524], ["O", 0.6511, 0.272, 0.6796], ["B", 0.5266, 0.533, 0.6588], ["O", 0.1559, 0.8791, 0.6815], ["B", 0.862, 0.55, 0.8306], ["B", 0.5555, 0.9044, 0.6443], ["B", 0.4753, 0.5458, 0.7767], ["B", 0.1786, 0.6139, 0.64], ["O", 0.9987, 0.3488, 0.9257], ["O", 0.9474, 0.6971, 0.8285], ["O", 0.188, 0.6944, 0.6645], ["O", 0.7993, 0.2824, 0.8959], ["B", 0.2064, 0.8974, 0.773], ["O", 0.0104, 0.3046, 0.7068], ["O", 0.4723, 0.0853, 0.9025], ["La", 0.1883, 0.166, 0.7906], ["O", 0.4928, 0.5056, 0.6303], ["O", 0.4605, 0.9564, 0.8221], ["La", 0.8617, 0.5117, 0.7229], ["La", 0.1903, 0.0535, 0.878], ["B", 0.2595, 0.4895, 0.8033], ["B", 0.7539, 0.9698, 0.8807], ["O", 0.6782, 0.3554, 0.6317], ["O", 0.1131, 0.949, 0.9211], ["B", 0.0958, 0.9312, 0.9495], ["O", 0.6639, 0.2936, 0.9637], ["O", 0.7972, 0.089, 0.7184], ["B", 0.1567, 0.1696, 0.6381], ["O", 0.804, 0.8098, 0.8227], ["O", 0.3123, 0.6109, 0.8188], ["O", 0.0188, 0.9848, 0.9649], ["O", 0.8847, 0.5003, 0.923], ["O", 0.1497, 0.3559, 0.8111], ["B", 0.3829, 0.8296, 0.9513], ["La", 0.9701, 0.2851, 0.8486], ["B", 0.9741, 0.8413, 0.747], ["O", 0.1543, 0.8569, 0.965], ["O", 0.9979, 0.7765, 0.7235], ["O", 0.4466, 0.1165, 0.7133], ["B", 0.4527, 0.4293, 0.8986]]}, "structure_after_r2scan": {"lattice_angstrom": [[9.228, 5.328, 0.0], [-9.228, 5.328, 0.0], [0.0, 0.0, 46.116]], "sites_fractional": [["Si", 0.0055, 0.5007, 0.5937], ["Si", 0.1657, 0.8346, 0.5938], ["Si", 0.0017, 0.0033, 0.5923], ["Si", 0.1657, 0.3276, 0.5934], ["Si", 0.3294, 0.6621, 0.5919], ["Si", 0.3261, 0.1662, 0.595], ["Si", 0.4996, 0.5018, 0.595], ["Si", 0.6623, 0.8356, 0.5932], ["Si", 0.4976, 0.9959, 0.5939], ["Si", 0.6686, 0.3357, 0.5959], ["Si", 0.8349, 0.6702, 0.5956], ["Si", 0.8336, 0.1646, 0.5969], ["C", 0.1663, 0.6687, 0.5795], ["C", 0.3333, 0.0015, 0.5816], ["C", 0.1663, 0.1659, 0.578], ["C", 0.3328, 0.4975, 0.5804], ["C", 0.4957, 0.8303, 0.5794], ["C", 0.5001, 0.3335, 0.5826], ["C", 0.6667, 0.6684, 0.5817], ["C", 0.8315, 0.9993, 0.5806], ["C", 0.6663, 0.167, 0.5825], ["C", 0.8356, 0.5016, 0.5823], ["C", 0.9996, 0.8337, 0.5807], ["C", 0.999, 0.3315, 0.5813], ["Si", 0.1664, 0.6672, 0.5391], ["Si", 0.3333, 0.0006, 0.5401], ["Si", 0.1668, 0.1666, 0.5387], ["Si", 0.3333, 0.4991, 0.5395], ["Si", 0.4991, 0.8326, 0.539], ["Si", 0.4997, 0.333, 0.5405], ["Si", 0.6669, 0.6671, 0.5401], ["Si", 0.8331, 0.0002, 0.5398], ["Si", 0.667, 0.1671, 0.5406], ["Si", 0.8338, 0.5002, 0.5403], ["Si", 0.9998, 0.8332, 0.5397], ["Si", 0.9992, 0.3323, 0.5401], ["C", 0.1667, 0.5, 0.5261], ["C", 0.3333, 0.8333, 0.5261], ["C", 0.1667, 1.0, 0.5261], ["C", 0.3333, 0.3333, 0.5261], ["C", 0.5, 0.6667, 0.5261], ["C", 0.5, 0.1667, 0.5261], ["C", 0.6667, 0.5, 0.5261], ["C", 0.8333, 0.8333, 0.5261], ["C", 0.6667, 1.0, 0.5261], ["C", 0.8333, 0.3333, 0.5261], ["C", 0.0, 0.6667, 0.5261], ["C", 0.0, 0.1667, 0.5261], ["Si", 0.1667, 0.5, 0.485], ["Si", 0.3333, 0.8333, 0.485], ["Si", 0.1667, 1.0, 0.485], ["Si", 0.3333, 0.3333, 0.485], ["Si", 0.5, 0.6667, 0.485], ["Si", 0.5, 0.1667, 0.485], ["Si", 0.6667, 0.5, 0.485], ["Si", 0.8333, 0.8333, 0.485], ["Si", 0.6667, 1.0, 0.485], ["Si", 0.8333, 0.3333, 0.485], ["Si", 0.0, 0.6667, 0.485], ["Si", 0.0, 0.1667, 0.485], ["C", 0.1667, 0.6667, 0.4714], ["C", 0.3333, 0.0, 0.4714], ["C", 0.1667, 0.1667, 0.4714], ["C", 0.3333, 0.5, 0.4714], ["C", 0.5, 0.8333, 0.4714], ["C", 0.5, 0.3333, 0.4714], ["C", 0.6667, 0.6667, 0.4714], ["C", 0.8333, 0.0, 0.4714], ["C", 0.6667, 0.1667, 0.4714], ["C", 0.8333, 0.5, 0.4714], ["C", 0.0, 0.8333, 0.4714], ["C", 0.0, 0.3333, 0.4714], ["Si", 0.1667, 0.6667, 0.4304], ["Si", 0.3333, 0.0, 0.4304], ["Si", 0.1667, 0.1667, 0.4304], ["Si", 0.3333, 0.5, 0.4304], ["Si", 0.5, 0.8333, 0.4304], ["Si", 0.5, 0.3333, 0.4304], ["Si", 0.6667, 0.6667, 0.4304], ["Si", 0.8333, 0.0, 0.4304], ["Si", 0.6667, 0.1667, 0.4304], ["Si", 0.8333, 0.5, 0.4304], ["Si", 0.0, 0.8333, 0.4304], ["Si", 0.0, 0.3333, 0.4304], ["C", 1.0, 0.5, 0.4169], ["C", 0.1667, 0.8333, 0.4169], ["C", 0.0, 0.0, 0.4169], ["C", 0.1667, 0.3333, 0.4169], ["C", 0.3333, 0.6667, 0.4169], ["C", 0.3333, 0.1667, 0.4169], ["C", 0.5, 0.5, 0.4169], ["C", 0.6667, 0.8333, 0.4169], ["C", 0.5, 1.0, 0.4169], ["C", 0.6667, 0.3333, 0.4169], ["C", 0.8333, 0.6667, 0.4169], ["C", 0.8333, 0.1667, 0.4169], ["Si", 1.0, 0.5, 0.3758], ["Si", 0.1667, 0.8333, 0.3758], ["Si", 0.0, 0.0, 0.3758], ["Si", 0.1667, 0.3333, 0.3758], ["Si", 0.3333, 0.6667, 0.3758], ["Si", 0.3333, 0.1667, 0.3758], ["Si", 0.5, 0.5, 0.3758], ["Si", 0.6667, 0.8333, 0.3758], ["Si", 0.5, 1.0, 0.3758], ["Si", 0.6667, 0.3333, 0.3758], ["Si", 0.8333, 0.6667, 0.3758], ["Si", 0.8333, 0.1667, 0.3758], ["C", 0.1667, 0.6667, 0.3622], ["C", 0.3333, 0.0, 0.3622], ["C", 0.1667, 0.1667, 0.3622], ["C", 0.3333, 0.5, 0.3622], ["C", 0.5, 0.8333, 0.3622], ["C", 0.5, 0.3333, 0.3622], ["C", 0.6667, 0.6667, 0.3622], ["C", 0.8333, 0.0, 0.3622], ["C", 0.6667, 0.1667, 0.3622], ["C", 0.8333, 0.5, 0.3622], ["C", 0.0, 0.8333, 0.3622], ["C", 0.0, 0.3333, 0.3622], ["H", 0.1667, 0.6667, 0.339], ["H", 0.3333, 0.0, 0.339], ["H", 0.1667, 0.1667, 0.339], ["H", 0.3333, 0.5, 0.339], ["H", 0.5, 0.8333, 0.339], ["H", 0.5, 0.3333, 0.339], ["H", 0.6667, 0.6667, 0.339], ["H", 0.8333, 0.0, 0.339], ["H", 0.6667, 0.1667, 0.339], ["H", 0.8333, 0.5, 0.339], ["H", 0.0, 0.8333, 0.339], ["H", 0.0, 0.3333, 0.339], ["Si", 0.9988, 0.5037, 0.0028], ["Si", 0.1633, 0.8373, 0.0004], ["Si", 0.0027, 0.9957, 0.9999], ["Si", 0.1641, 0.3339, 0.0008], ["Si", 0.334, 0.6705, 0.0004], ["Si", 0.3365, 0.1732, 0.0005], ["Si", 0.4991, 0.4949, 0.9985], ["Si", 0.6682, 0.846, 0.9965], ["Si", 0.4917, 0.9917, 0.0022], ["Si", 0.666, 0.3239, 0.9981], ["Si", 0.8344, 0.6586, 0.9983], ["Si", 0.8429, 0.1703, 0.0015], ["C", 0.168, 0.6711, 0.0137], ["C", 0.3312, 0.0033, 0.014], ["C", 0.1667, 0.1674, 0.0133], ["C", 0.334, 0.5011, 0.0121], ["C", 0.4996, 0.8313, 0.0147], ["C", 0.5043, 0.3341, 0.0138], ["C", 0.6675, 0.6693, 0.0088], ["C", 0.8389, 0.0015, 0.013], ["C", 0.6667, 0.1589, 0.0128], ["C", 0.8281, 0.4943, 0.0144], ["C", 0.9953, 0.8278, 0.0141], ["C", 0.0023, 0.3381, 0.0153], ["Si", 0.1671, 0.6681, 0.0547], ["Si", 0.3326, 0.0008, 0.0548], ["Si", 0.1665, 0.1667, 0.0545], ["Si", 0.3337, 0.5003, 0.0541], ["Si", 0.5004, 0.8328, 0.0549], ["Si", 0.5015, 0.3337, 0.0544], ["Si", 0.6671, 0.6674, 0.0529], ["Si", 0.8341, 0.9997, 0.0542], ["Si", 0.6667, 0.1651, 0.0544], ["Si", 0.8313, 0.4987, 0.0547], ["Si", 0.9985, 0.8317, 0.0546], ["Si", 0.0003, 0.334, 0.0555], ["C", 0.1667, 0.5, 0.0681], ["C", 0.3333, 0.8333, 0.0681], ["C", 0.1667, 1.0, 0.0681], ["C", 0.3333, 0.3333, 0.0681], ["C", 0.5, 0.6667, 0.0681], ["C", 0.5, 0.1667, 0.0681], ["C", 0.6667, 0.5, 0.0681], ["C", 0.8333, 0.8333, 0.0681], ["C", 0.6667, 1.0, 0.0681], ["C", 0.8333, 0.3333, 0.0681], ["C", 0.0, 0.6667, 0.0681], ["C", 0.0, 0.1667, 0.0681], ["Si", 0.1667, 0.5, 0.1092], ["Si", 0.3333, 0.8333, 0.1092], ["Si", 0.1667, 1.0, 0.1092], ["Si", 0.3333, 0.3333, 0.1092], ["Si", 0.5, 0.6667, 0.1092], ["Si", 0.5, 0.1667, 0.1092], ["Si", 0.6667, 0.5, 0.1092], ["Si", 0.8333, 0.8333, 0.1092], ["Si", 0.6667, 1.0, 0.1092], ["Si", 0.8333, 0.3333, 0.1092], ["Si", 0.0, 0.6667, 0.1092], ["Si", 0.0, 0.1667, 0.1092], ["C", 0.1667, 0.6667, 0.1229], ["C", 0.3333, 0.0, 0.1229], ["C", 0.1667, 0.1667, 0.1229], ["C", 0.3333, 0.5, 0.1229], ["C", 0.5, 0.8333, 0.1229], ["C", 0.5, 0.3333, 0.1229], ["C", 0.6667, 0.6667, 0.1229], ["C", 0.8333, 0.0, 0.1229], ["C", 0.6667, 0.1667, 0.1229], ["C", 0.8333, 0.5, 0.1229], ["C", 0.0, 0.8333, 0.1229], ["C", 0.0, 0.3333, 0.1229], ["Si", 0.1667, 0.6667, 0.1638], ["Si", 0.3333, 0.0, 0.1638], ["Si", 0.1667, 0.1667, 0.1638], ["Si", 0.3333, 0.5, 0.1638], ["Si", 0.5, 0.8333, 0.1638], ["Si", 0.5, 0.3333, 0.1638], ["Si", 0.6667, 0.6667, 0.1638], ["Si", 0.8333, 0.0, 0.1638], ["Si", 0.6667, 0.1667, 0.1638], ["Si", 0.8333, 0.5, 0.1638], ["Si", 0.0, 0.8333, 0.1638], ["Si", 0.0, 0.3333, 0.1638], ["C", 1.0, 0.5, 0.1773], ["C", 0.1667, 0.8333, 0.1773], ["C", 0.0, 0.0, 0.1773], ["C", 0.1667, 0.3333, 0.1773], ["C", 0.3333, 0.6667, 0.1773], ["C", 0.3333, 0.1667, 0.1773], ["C", 0.5, 0.5, 0.1773], ["C", 0.6667, 0.8333, 0.1773], ["C", 0.5, 1.0, 0.1773], ["C", 0.6667, 0.3333, 0.1773], ["C", 0.8333, 0.6667, 0.1773], ["C", 0.8333, 0.1667, 0.1773], ["Si", 1.0, 0.5, 0.2184], ["Si", 0.1667, 0.8333, 0.2184], ["Si", 0.0, 0.0, 0.2184], ["Si", 0.1667, 0.3333, 0.2184], ["Si", 0.3333, 0.6667, 0.2184], ["Si", 0.3333, 0.1667, 0.2184], ["Si", 0.5, 0.5, 0.2184], ["Si", 0.6667, 0.8333, 0.2184], ["Si", 0.5, 1.0, 0.2184], ["Si", 0.6667, 0.3333, 0.2184], ["Si", 0.8333, 0.6667, 0.2184], ["Si", 0.8333, 0.1667, 0.2184], ["C", 0.1667, 0.6667, 0.2321], ["C", 0.3333, 0.0, 0.2321], ["C", 0.1667, 0.1667, 0.2321], ["C", 0.3333, 0.5, 0.2321], ["C", 0.5, 0.8333, 0.2321], ["C", 0.5, 0.3333, 0.2321], ["C", 0.6667, 0.6667, 0.2321], ["C", 0.8333, 0.0, 0.2321], ["C", 0.6667, 0.1667, 0.2321], ["C", 0.8333, 0.5, 0.2321], ["C", 0.0, 0.8333, 0.2321], ["C", 0.0, 0.3333, 0.2321], ["H", 0.1667, 0.6667, 0.2553], ["H", 0.3333, 0.0, 0.2553], ["H", 0.1667, 0.1667, 0.2553], ["H", 0.3333, 0.5, 0.2553], ["H", 0.5, 0.8333, 0.2553], ["H", 0.5, 0.3333, 0.2553], ["H", 0.6667, 0.6667, 0.2553], ["H", 0.8333, 0.0, 0.2553], ["H", 0.6667, 0.1667, 0.2553], ["H", 0.8333, 0.5, 0.2553], ["H", 0.0, 0.8333, 0.2553], ["H", 0.0, 0.3333, 0.2553], ["B", 0.0446, 0.8663, 0.6952], ["O", 0.2776, 0.2523, 0.7093], ["B", 0.9072, 0.5482, 0.9512], ["O", 0.286, 0.48, 0.7007], ["O", 0.588, 0.9002, 0.7333], ["O", 0.5668, 0.9019, 0.6725], ["B", 0.1485, 0.4469, 0.7101], ["B", 0.8146, 0.9308, 0.8213], ["O", 0.1927, 0.4969, 0.8749], ["O", 0.3438, 0.1954, 0.9648], ["O", 0.8825, 0.2016, 0.9655], ["O", 0.6063, 0.3466, 0.7248], ["O", 0.4098, 0.2052, 0.7609], ["O", 0.679, 0.9079, 0.8279], ["O", 0.3987, 0.5063, 0.8945], ["B", 0.6394, 0.0166, 0.8274], ["O", 0.9146, 0.796, 0.6778], ["O", 0.0326, 0.1574, 0.7642], ["B", 0.7224, 0.3864, 0.6594], ["O", 0.7691, 0.0261, 0.7687], ["O", 0.6487, 0.9223, 0.891], ["B", 0.5908, 0.2448, 0.7035], ["O", 0.5707, 0.4974, 0.7997], ["O", 0.3069, 0.6467, 0.6277], ["O", 0.0951, 0.973, 0.8371], ["O", 0.2976, 0.971, 0.7993], ["O", 0.2866, 0.8434, 0.7548], ["B", 0.8118, 0.6675, 0.6605], ["La", 0.8451, 0.0017, 0.6662], ["B", 0.3908, 0.9373, 0.9009], ["O", 0.4256, 0.1394, 0.8359], ["B", 0.1641, 0.1369, 0.6958], ["O", 0.907, 0.0453, 0.8736], ["O", 0.0216, 0.031, 0.6273], ["La", 0.6608, 0.0919, 0.9358], ["B", 0.7127, 0.5354, 0.7984], ["O", 0.3981, 0.8416, 0.9218], ["O", 0.2887, 0.1608, 0.6296], ["B", 0.1717, 0.8079, 0.6574], ["O", 0.4108, 0.3181, 0.9204], ["O", 0.8628, 0.3091, 0.7396], ["O", 0.4926, 0.9678, 0.6291], ["B", 0.9044, 0.3846, 0.9146], ["B", 0.2588, 0.4217, 0.8831], ["O", 0.0752, 0.0049, 0.7087], ["O", 0.8315, 0.1514, 0.6319], ["O", 0.2011, 0.2791, 0.8766], ["O", 0.7695, 0.5009, 0.821], ["O", 0.6434, 0.8523, 0.6288], ["O", 0.8442, 0.6842, 0.6304], ["O", 0.8528, 0.6313, 0.9628], ["O", 0.1073, 0.9106, 0.7684], ["O", 0.4785, 0.4588, 0.9633], ["B", 0.756, 0.7026, 0.7617], ["O", 0.1659, 0.3001, 0.628], ["O", 0.7959, 0.6064, 0.7742], ["O", 0.8089, 0.5229, 0.671], ["O", 0.6669, 0.8966, 0.9637], ["B", 0.9087, 0.0863, 0.7783], ["O", 0.3075, 0.8722, 0.8774], ["O", 0.6126, 0.6631, 0.7616], ["B", 0.9112, 0.2364, 0.7239], ["O", 0.043, 0.5185, 0.6292], ["B", 0.9821, 0.8409, 0.8317], ["B", 0.4828, 0.2189, 0.7377], ["La", 0.3999, 0.721, 0.8634], ["O", 0.9925, 0.5111, 0.9675], ["O", 0.1426, 0.3356, 0.9651], ["B", 0.7202, 0.0004, 0.7401], ["O", 0.6694, 0.644, 0.6677], ["La", 0.3763, 0.8207, 0.7112], ["O", 0.338, 0.6974, 0.9647], ["O", 0.4541, 0.4291, 0.6784], ["O", 0.575, 0.4416, 0.882], ["O", 0.1626, 0.8363, 0.6294], ["O", 0.1267, 0.1548, 0.6687], ["O", 0.4528, 0.9601, 0.9665], ["O", 0.7315, 0.1541, 0.8344], ["O", 0.9193, 0.0607, 0.8088], ["O", 0.8656, 0.8268, 0.7509], ["O", 0.1299, 0.5561, 0.7191], ["B", 0.4133, 0.325, 0.95], ["O", 0.3691, 0.4921, 0.7788], ["B", 0.3377, 0.3866, 0.6954], ["La", 0.652, 0.3017, 0.8614], ["O", 0.9324, 0.4746, 0.8484], ["B", 0.4076, 0.0258, 0.8198], ["B", 0.0147, 0.3036, 0.9525], ["O", 0.6717, 0.2705, 0.6796], ["B", 0.5409, 0.5325, 0.6582], ["O", 0.1749, 0.8877, 0.6808], ["B", 0.9091, 0.57, 0.8344], ["B", 0.5599, 0.9048, 0.6437], ["B", 0.5151, 0.5527, 0.7794], ["B", 0.1774, 0.6102, 0.6401], ["O", 0.0083, 0.3554, 0.926], ["O", 0.9949, 0.7174, 0.8337], ["O", 0.186, 0.6888, 0.6649], ["O", 0.8098, 0.2815, 0.8959], ["B", 0.2391, 0.9021, 0.773], ["O", 0.0368, 0.3038, 0.7073], ["O", 0.4748, 0.0837, 0.9028], ["La", 0.2167, 0.1672, 0.7919], ["O", 0.4974, 0.5087, 0.6302], ["O", 0.4911, 0.9581, 0.823], ["La", 0.8926, 0.514, 0.7211], ["La", 0.2247, 0.0672, 0.8814], ["B", 0.2981, 0.4901, 0.8056], ["B", 0.7778, 0.9789, 0.882], ["O", 0.6781, 0.3523, 0.6318], ["O", 0.1173, 0.9485, 0.9211], ["B", 0.0972, 0.9297, 0.9497], ["O", 0.6656, 0.2959, 0.9637], ["O", 0.8229, 0.0879, 0.7184], ["B", 0.161, 0.1682, 0.6381], ["O", 0.8432, 0.8198, 0.8253], ["O", 0.3522, 0.6126, 0.8208], ["O", 0.0194, 0.9834, 0.9647], ["O", 0.8867, 0.4994, 0.9229], ["O", 0.1853, 0.3581, 0.8135], ["B", 0.3915, 0.8274, 0.9515], ["La", 0.0008, 0.2912, 0.8498], ["B", 0.0062, 0.8481, 0.7467], ["O", 0.1553, 0.8557, 0.965], ["O", 0.0235, 0.7769, 0.7234], ["O", 0.4783, 0.1187, 0.7155], ["B", 0.4709, 0.428, 0.8995]]}, "definitions": "The barrier for holes is the channel's valence edge less the insulator's, and that for electrons is the insulator's conduction edge less the channel's. By our own rule, the glass's valence edge passes over one filled level for every 20 anions, which in oxides usually puts it 0.2 to 0.7 eV under the highest, and with nitrogen can put it further. Its conduction edge passes over up to as many empty levels that are spread over fewer than ten atoms.", "run_times": ["r²SCAN and HSE06 on the channel's crystal (8 atoms): 8 s on 16 vCPUs (Intel Xeon).", "melt, quench and vibrations of the glass with PET-MAD, 6 runs (125 atoms): 1,100 to 3,054 s each on 4 vCPUs (AMD EPYC, Intel Xeon).", "r²SCAN relaxation of the glass in the DFT code, 6 runs (125 atoms): 341 to 1,145 s each on 16 vCPUs (AMD EPYC, Intel Xeon).", "levels of the glass in the DFT code, once with HSE06 and twice with dielectric-dependent PBE0, 6 runs (125 atoms): 296 to 749 s each on 16 vCPUs (AMD EPYC, Intel Xeon).", "melt and quench of the insulator on the channel with PET-MAD, 10 runs (295 atoms): 1,241 to 2,439 s each on 16 vCPUs (AMD EPYC).", "r²SCAN relaxation of the stack in the DFT code, 10 runs (391 atoms): 272 to 603 s each on 16 vCPUs (AMD EPYC, Intel Xeon)."]}